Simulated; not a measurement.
{"formula": "TlScCl4", "space_group": "P2/c", "property": "orbital make-up of the electronic states", "method": {"name": "r²SCAN+rVV10, with Löwdin's projections of the states", "program": "our DFT code", "known_error": "In our tests on 61 crystals, our DFT code and VASP agreed within 0.05 eV on a centre and 1 point on a share nine times in ten, but another choice of orbitals often changes a share by 10 to 60% of itself, and typically moves a centre by 0.1 eV, or by 0.3 for an early metal's d and 0.7 for a metal's p."}, "notes": ["Our DFT code projects the states on free atoms' orbitals, made orthogonal by Löwdin's method, and our own script averages over energy, so counts and shares are approximate.", "A shell's centre is the mean energy of the middle 80% of its filled states, over all its element's atoms, and its marks are the means around their 10% and 90% points. Its count includes its share of the bonds, so a formally empty shell has one too.", "Energies are from the valence-band top, and states are counted down to −17 eV. A shell may have gaps between its marks, so its centre is a mean and needn't be a level. Weight in a distant band can pull a mark far out, and the centre too.", "The shares of the highest filled and the lowest empty state are means over any states that are degenerate with them. Those within 0.3 eV can differ, since a flatter band nearby can outweigh that state.", "The rest of the states lies in shells that aren't named, such as most elements' outer s, or in no orbital, as between the atoms. Most metals' empty p shells aren't projected on, so their neighbours' counts and shares take in part of that weight.", "The d shell of Sc is wide enough to take in part of the neighbours' states, so its weight in the filled states can be too high.", "These states are calculated without spin–orbit coupling, which would split Tl 6p.", "The remaining notes are on the crystal's structure and ground state.", "The gap of a halide in r²SCAN+rVV10 is typically 25 to 35% too narrow, by our tests."], "structure": {"cell": {"a": 6.504, "b": 8.602, "c": 6.276, "beta": 83.75}, "sites": [["Tl", "2e", 0, 0.1364, 0.25], ["Sc", "2f", 0.5, 0.633, 0.25], ["Cl", "4g", 0.2724, 0.1735, 0.6332], ["Cl", "4g", 0.2821, 0.4153, 0.0964]], "relaxed_in": "r²SCAN+rVV10", "starting_structure": "a calculated one, made by putting other elements into a structure from the Materials Project or the Crystallography Open Database and relaxing it with the learned potential PET-OMat"}, "values": {"filled_shells": {"Tl 6s": {"electrons_per_atom": 1.9, "centre_eV": -2.87, "lower_mark_eV": -4.6, "upper_mark_eV": -0.4}, "Tl 6p": {"electrons_per_atom": 0.7, "centre_eV": null, "lower_mark_eV": null, "upper_mark_eV": -1.4}, "Sc 3d": {"electrons_per_atom": 1.5, "centre_eV": null, "lower_mark_eV": null, "upper_mark_eV": -1.2}, "Cl 3p": {"electrons_per_atom": 5.4, "centre_eV": -1.92, "lower_mark_eV": -3.4, "upper_mark_eV": -0.7}}, "shares_within_0.3_eV_of_the_valence_band_top_percent": {"Cl 3p": 72, "Tl 6s": 24, "Sc 3d": 2, "Tl 6p": 1, "the rest": 1}, "shares_within_0.3_eV_of_the_conduction_band_bottom_percent": {"Sc 3d": 83, "Cl 3p": 8, "Tl 6p": 6, "the rest": 3}, "shares_of_the_highest_filled_state_percent": {"Cl 3p": 71, "Tl 6s": 28, "Sc 3d": 1, "the rest": 1}, "shares_of_the_lowest_empty_state_percent": {"Sc 3d": 73, "Tl 6p": 15, "Cl 3p": 7, "the rest": 4}}, "ground_state": {"method": "r²SCAN+rVV10", "program": "our DFT code", "energy_above_hull_meV_per_atom": 47, "magnetic_order": "none"}, "notes_on_the_results": {"notes": ["Part of Tl 6p lies far down, among the s bands, which pull its lower mark down to −14.1 eV, and can pull its centre too, which comes out at −4.97 eV, so neither is given as a value.", "Part of Sc 3d lies far down, among the s bands, which pull its lower mark down to −11.0 eV, and can pull its centre too, which comes out at −2.94 eV, so neither is given as a value.", "The remaining notes are on the crystal's structure and ground state.", "Another structure of this formula, one built by analogy with a form of NaScCl₄, in space group Pbcn, lies 13 meV per atom below the crystal."]}, "run_times": {"this_property": ["Our DFT code, r²SCAN+rVV10 single point with density of states (12 atoms, 48 k-points, 567-point k-mesh for the density of states): 33 s on 16 vCPUs (Intel Xeon)."]}}